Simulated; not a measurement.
{"series": "Gases splitting across In–O in amorphous InGaZnO₄", "what_changes": "the gas", "about": "These values are gathered from the members' own records, and the series may have further members that aren't given here. A pair of members is compared in the methods that have both. The methods disagree on it if two put it in opposite orders, each by more than any stated margin, and it's otherwise too close to tell if one is within that margin. Signs are counted likewise. A percentage is null where the mean size is within the margin. Agreement between methods doesn't show that they're right.", "quantities": [{"quantity": "the lowest top over the free gas, in eV", "methods_and_checks": ["Plane-wave PAW DFT in VASP 6.6.1, at Γ, in periodic amorphous cells with no surface, which a learned potential quenched or annealed and DFT relaxed. The learned potential PET-MAD searched the bonds, and r²SCAN+rVV10 repeated a few. The other methods are single points at its structures. A molecule H–Y splits across a bond M–X, to give M–Y and X–H. It reacts, with no second one to help it, and energies have no zero-point term. A top is a path's highest saddle, and its barrier counts from the lowest minimum found before it, inside the film. A lowest value is among the few bonds that DFT repeated, and a typical one is a mean over about three near the potential's median. Energies over the free gas include the strain of making room in a cell of fixed volume, which a surface would spare, and which can outweigh the bonds' own energies in a dense film or for a large molecule. At a metal, Y usually ends among several cations, of which M is only one and needn't be the nearest, so a film's different bonds can give much the same products. In a silicate X may have no second Si, so that the reaction there cuts no bridge between two Si. These reactions missed our thin check against measurements: the lowest energies of reaction were about 1.1 eV (530%) too low, the measured ones lay between our lowest and typical ones, and one of three orders was wrong. In small molecules all four functionals put such tops about 0.2 eV (15%) under CCSD(T)'s, so their agreement doesn't bound the error. A typical value is also unsure by about 0.2 eV (11 to 27%), from the choice of bonds. In films with a metal, a harder search moved values by up to 0.4 eV (about half their size), and a large molecule's typical ones by far more."], "members": [{"member": "H₂", "note": "With the gas taken from the path's start, the film relaxes to a form 0.38 eV over its first, so energies over the bare film may be too high by as much, and the barrier off by as much.", "r²SCAN+rVV10": 0.54, "r²SCAN": 0.67, "rev-vdW-DF2": 0.67, "PBE0-D3(BJ)": 0.56}, {"member": "NH₃", "r²SCAN+rVV10": 0.68, "r²SCAN": 1.02, "rev-vdW-DF2": 1.1, "PBE0-D3(BJ)": 0.61}, {"member": "H₂O", "note": "Of the 6 bonds studied, the molecule falls apart with no barrier once it's put there at 1. The lowest start with no barrier lies about 0.0 eV under the free gas, in r²SCAN+rVV10. M and X stay bonded.", "r²SCAN+rVV10": -0.21, "r²SCAN": 0.08, "rev-vdW-DF2": 0.09, "PBE0-D3(BJ)": -0.08}, {"member": "CH₃OH", "note": "Of the 6 bonds studied, the molecule falls apart from a start with the bond already open at 1. The lowest start from which it falls apart lies about 3.7 eV over the free gas, in r²SCAN+rVV10. By the potential, the molecule splits at another bond first at 8 of 24 random bonds, so it may have easier ways to react. M and X stay bonded.", "r²SCAN+rVV10": 0.77, "r²SCAN": 1.34, "rev-vdW-DF2": 1.15, "PBE0-D3(BJ)": 0.94}, {"member": "HF", "note": "Of the 6 bonds studied, the molecule falls apart with no barrier once it's put there at 4 and falls apart from a start with the bond already open at 2. The lowest start from which it falls apart lies about 0.3 eV under the free gas, in r²SCAN+rVV10."}, {"member": "H₂S", "note": "Of the 6 bonds studied, the molecule falls apart from a start with the bond already open at 3 and splits at another bond first at 1. The lowest start from which it falls apart lies about 1.1 eV over the free gas, in r²SCAN+rVV10."}, {"member": "HCl", "note": "Of the 5 bonds studied, the molecule falls apart from a start with the bond already open at 3 and falls apart with no barrier once it's put there at 2. The lowest start from which it falls apart lies about 0.8 eV over the free gas, in r²SCAN+rVV10."}, {"member": "HBr", "note": "Of the 6 bonds studied, the molecule falls apart with no barrier once it's put there at 4 and falls apart from a start with the bond already open at 2. The lowest start from which it falls apart lies about 1.3 eV over the free gas, in r²SCAN+rVV10."}], "agreement": {"margin": 0.1, "all methods": {"on_each_member's_sign": {"agree": 3, "disagree": 0, "too_close_to_tell": 1}, "on_each_pair's_order": {"agree": 4, "disagree": 0, "too_close_to_tell": 2}}, "r²SCAN against r²SCAN+rVV10": {"on_each_member's_sign": {"agree": 3, "disagree": 0, "too_close_to_tell": 1}, "on_each_pair's_order": {"agree": 5, "disagree": 0, "too_close_to_tell": 1}, "mean_difference": 0.333, "mean_absolute_difference_as_percent_of_the_mean_size": 60.5, "mean_absolute_difference_in_changes_between_members_as_percent_of_their_mean_size": 44.5}, "rev-vdW-DF2 against r²SCAN+rVV10": {"on_each_member's_sign": {"agree": 3, "disagree": 0, "too_close_to_tell": 1}, "on_each_pair's_order": {"agree": 5, "disagree": 0, "too_close_to_tell": 1}, "mean_difference": 0.307, "mean_absolute_difference_as_percent_of_the_mean_size": 55.9, "mean_absolute_difference_in_changes_between_members_as_percent_of_their_mean_size": 30.8}, "PBE0-D3(BJ) against r²SCAN+rVV10": {"on_each_member's_sign": {"agree": 3, "disagree": 0, "too_close_to_tell": 1}, "on_each_pair's_order": {"agree": 4, "disagree": 0, "too_close_to_tell": 2}, "mean_difference": 0.0625, "mean_absolute_difference_as_percent_of_the_mean_size": 17.7, "mean_absolute_difference_in_changes_between_members_as_percent_of_their_mean_size": 26.9}}}, {"quantity": "the barrier at the bond with the lowest top, in eV", "methods_and_checks": ["Plane-wave PAW DFT in VASP 6.6.1, at Γ, in periodic amorphous cells with no surface, which a learned potential quenched or annealed and DFT relaxed. The learned potential PET-MAD searched the bonds, and r²SCAN+rVV10 repeated a few. The other methods are single points at its structures. A molecule H–Y splits across a bond M–X, to give M–Y and X–H. It reacts, with no second one to help it, and energies have no zero-point term. A top is a path's highest saddle, and its barrier counts from the lowest minimum found before it, inside the film. A lowest value is among the few bonds that DFT repeated, and a typical one is a mean over about three near the potential's median. Energies over the free gas include the strain of making room in a cell of fixed volume, which a surface would spare, and which can outweigh the bonds' own energies in a dense film or for a large molecule. At a metal, Y usually ends among several cations, of which M is only one and needn't be the nearest, so a film's different bonds can give much the same products. In a silicate X may have no second Si, so that the reaction there cuts no bridge between two Si. These reactions missed our thin check against measurements: the lowest energies of reaction were about 1.1 eV (530%) too low, the measured ones lay between our lowest and typical ones, and one of three orders was wrong. In small molecules all four functionals put such tops about 0.2 eV (15%) under CCSD(T)'s, so their agreement doesn't bound the error. A typical value is also unsure by about 0.2 eV (11 to 27%), from the choice of bonds. In films with a metal, a harder search moved values by up to 0.4 eV (about half their size), and a large molecule's typical ones by far more."], "members": [{"member": "H₂", "note": "With the gas taken from the path's start, the film relaxes to a form 0.38 eV over its first, so energies over the bare film may be too high by as much, and the barrier off by as much.", "r²SCAN+rVV10": 0.3, "r²SCAN": 0.31, "rev-vdW-DF2": 0.31, "PBE0-D3(BJ)": 0.35}, {"member": "NH₃", "r²SCAN+rVV10": 0.42, "r²SCAN": 0.41, "rev-vdW-DF2": 0.53, "PBE0-D3(BJ)": 0.34}, {"member": "H₂O", "note": "Of the 6 bonds studied, the molecule falls apart with no barrier once it's put there at 1. M and X stay bonded.", "r²SCAN+rVV10": 0.11, "r²SCAN": 0.11, "rev-vdW-DF2": 0.09, "PBE0-D3(BJ)": 0.13}, {"member": "CH₃OH", "note": "Of the 6 bonds studied, the molecule falls apart from a start with the bond already open at 1. By the potential, the molecule splits at another bond first at 8 of 24 random bonds, so it may have easier ways to react. M and X stay bonded.", "r²SCAN+rVV10": 0.41, "r²SCAN": 0.41, "rev-vdW-DF2": 0.38, "PBE0-D3(BJ)": 0.45}, {"member": "HF", "note": "Of the 6 bonds studied, the molecule falls apart with no barrier once it's put there at 4 and falls apart from a start with the bond already open at 2."}, {"member": "H₂S", "note": "Of the 6 bonds studied, the molecule falls apart from a start with the bond already open at 3 and splits at another bond first at 1."}, {"member": "HCl", "note": "Of the 5 bonds studied, the molecule falls apart from a start with the bond already open at 3 and falls apart with no barrier once it's put there at 2."}, {"member": "HBr", "note": "Of the 6 bonds studied, the molecule falls apart with no barrier once it's put there at 4 and falls apart from a start with the bond already open at 2."}], "agreement": {"margin": 0.1, "all methods": {"on_each_member's_sign": {"agree": 3, "disagree": 0, "too_close_to_tell": 1}, "on_each_pair's_order": {"agree": 3, "disagree": 1, "too_close_to_tell": 2}}, "r²SCAN against r²SCAN+rVV10": {"on_each_member's_sign": {"agree": 4, "disagree": 0}, "on_each_pair's_order": {"agree": 3, "disagree": 0, "too_close_to_tell": 3}, "mean_difference": 0.0, "mean_absolute_difference_as_percent_of_the_mean_size": 1.6, "mean_absolute_difference_in_changes_between_members_as_percent_of_their_mean_size": 5.8}, "rev-vdW-DF2 against r²SCAN+rVV10": {"on_each_member's_sign": {"agree": 3, "disagree": 0, "too_close_to_tell": 1}, "on_each_pair's_order": {"agree": 4, "disagree": 0, "too_close_to_tell": 2}, "mean_difference": 0.0175, "mean_absolute_difference_as_percent_of_the_mean_size": 13.7, "mean_absolute_difference_in_changes_between_members_as_percent_of_their_mean_size": 43.3}, "PBE0-D3(BJ) against r²SCAN+rVV10": {"on_each_member's_sign": {"agree": 4, "disagree": 0}, "on_each_pair's_order": {"agree": 3, "disagree": 0, "too_close_to_tell": 3}, "mean_difference": 0.0075, "mean_absolute_difference_as_percent_of_the_mean_size": 15.3, "mean_absolute_difference_in_changes_between_members_as_percent_of_their_mean_size": 39.4}}}, {"quantity": "the lowest energy of reaction, in eV", "methods_and_checks": ["Plane-wave PAW DFT in VASP 6.6.1, at Γ, in periodic amorphous cells with no surface, which a learned potential quenched or annealed and DFT relaxed. The learned potential PET-MAD searched the bonds, and r²SCAN+rVV10 repeated a few. The other methods are single points at its structures. A molecule H–Y splits across a bond M–X, to give M–Y and X–H. It reacts, with no second one to help it, and energies have no zero-point term. A top is a path's highest saddle, and its barrier counts from the lowest minimum found before it, inside the film. A lowest value is among the few bonds that DFT repeated, and a typical one is a mean over about three near the potential's median. Energies over the free gas include the strain of making room in a cell of fixed volume, which a surface would spare, and which can outweigh the bonds' own energies in a dense film or for a large molecule. At a metal, Y usually ends among several cations, of which M is only one and needn't be the nearest, so a film's different bonds can give much the same products. In a silicate X may have no second Si, so that the reaction there cuts no bridge between two Si. These reactions missed our thin check against measurements: the lowest energies of reaction were about 1.1 eV (530%) too low, the measured ones lay between our lowest and typical ones, and one of three orders was wrong. In small molecules all four functionals put such tops about 0.2 eV (15%) under CCSD(T)'s, so their agreement doesn't bound the error. A typical value is also unsure by about 0.2 eV (11 to 27%), from the choice of bonds. In films with a metal, a harder search moved values by up to 0.4 eV (about half their size), and a large molecule's typical ones by far more."], "members": [{"member": "H₂", "note": "DFT gave no such value at any bond that was chosen for it, so it may be too high. H₂ might instead reduce the cations, with both H on O, which wasn't searched, and may end far lower. With the gas taken from the path's start, the film relaxes to a form 0.21 eV over its first, so energies over the bare film may be too high by as much, and the barrier off by as much.", "r²SCAN+rVV10": -0.14, "r²SCAN": 0.0, "rev-vdW-DF2": 0.0, "PBE0-D3(BJ)": -0.14}, {"member": "NH₃", "note": "M and X stay bonded. With the gas taken from the path's start, the film relaxes to a form 0.11 eV over its first, so energies over the bare film may be too high by as much, and the barrier off by as much.", "r²SCAN+rVV10": -0.2, "r²SCAN": 0.16, "rev-vdW-DF2": -0.03, "PBE0-D3(BJ)": -0.15}, {"member": "H₂O", "note": "M and X stay bonded.", "r²SCAN+rVV10": -0.8, "r²SCAN": -0.51, "rev-vdW-DF2": -0.43, "PBE0-D3(BJ)": -0.65}, {"member": "CH₃OH", "note": "M and X stay bonded.", "r²SCAN+rVV10": 0.02, "r²SCAN": 0.57, "rev-vdW-DF2": 0.58, "PBE0-D3(BJ)": 0.12}, {"member": "HF", "note": "M and X stay bonded.", "r²SCAN+rVV10": -1.34, "r²SCAN": -1.11, "rev-vdW-DF2": -1.0, "PBE0-D3(BJ)": -1.07}, {"member": "H₂S", "note": "M and X stay bonded.", "r²SCAN+rVV10": -0.43, "r²SCAN": 0.03, "rev-vdW-DF2": -0.05, "PBE0-D3(BJ)": -0.6}, {"member": "HCl", "note": "With the gas taken from the path's start, the film relaxes to a form 0.38 eV over its first, so energies over the bare film may be too high by as much.", "r²SCAN+rVV10": -0.63, "r²SCAN": -0.24, "rev-vdW-DF2": -0.15, "PBE0-D3(BJ)": -0.67}, {"member": "HBr", "note": "With the gas taken from the path's start, the film relaxes to a form 0.38 eV over its first, so energies over the bare film may be too high by as much.", "r²SCAN+rVV10": -0.39, "r²SCAN": 0.07, "rev-vdW-DF2": 0.08, "PBE0-D3(BJ)": -0.5}], "agreement": {"margin": 0.1, "all methods": {"on_each_member's_sign": {"agree": 3, "disagree": 1, "too_close_to_tell": 4}, "on_each_pair's_order": {"agree": 19, "disagree": 1, "too_close_to_tell": 8}}, "r²SCAN against r²SCAN+rVV10": {"on_each_member's_sign": {"agree": 3, "disagree": 1, "too_close_to_tell": 4}, "on_each_pair's_order": {"agree": 23, "disagree": 0, "too_close_to_tell": 5}, "mean_difference": 0.36, "mean_absolute_difference_as_percent_of_the_mean_size": 72.9, "mean_absolute_difference_in_changes_between_members_as_percent_of_their_mean_size": 32.2}, "rev-vdW-DF2 against r²SCAN+rVV10": {"on_each_member's_sign": {"agree": 3, "disagree": 0, "too_close_to_tell": 5}, "on_each_pair's_order": {"agree": 21, "disagree": 1, "too_close_to_tell": 6}, "mean_difference": 0.364, "mean_absolute_difference_as_percent_of_the_mean_size": 73.7, "mean_absolute_difference_in_changes_between_members_as_percent_of_their_mean_size": 34.6}, "PBE0-D3(BJ) against r²SCAN+rVV10": {"on_each_member's_sign": {"agree": 7, "disagree": 0, "too_close_to_tell": 1}, "on_each_pair's_order": {"agree": 23, "disagree": 0, "too_close_to_tell": 5}, "mean_difference": 0.0313, "mean_absolute_difference_as_percent_of_the_mean_size": 22.5, "mean_absolute_difference_in_changes_between_members_as_percent_of_their_mean_size": 34.3}}}, {"quantity": "a typical top over the free gas, in eV", "methods_and_checks": ["Plane-wave PAW DFT in VASP 6.6.1, at Γ, in periodic amorphous cells with no surface, which a learned potential quenched or annealed and DFT relaxed. The learned potential PET-MAD searched the bonds, and r²SCAN+rVV10 repeated a few. The other methods are single points at its structures. A molecule H–Y splits across a bond M–X, to give M–Y and X–H. It reacts, with no second one to help it, and energies have no zero-point term. A top is a path's highest saddle, and its barrier counts from the lowest minimum found before it, inside the film. A lowest value is among the few bonds that DFT repeated, and a typical one is a mean over about three near the potential's median. Energies over the free gas include the strain of making room in a cell of fixed volume, which a surface would spare, and which can outweigh the bonds' own energies in a dense film or for a large molecule. At a metal, Y usually ends among several cations, of which M is only one and needn't be the nearest, so a film's different bonds can give much the same products. In a silicate X may have no second Si, so that the reaction there cuts no bridge between two Si. These reactions missed our thin check against measurements: the lowest energies of reaction were about 1.1 eV (530%) too low, the measured ones lay between our lowest and typical ones, and one of three orders was wrong. In small molecules all four functionals put such tops about 0.2 eV (15%) under CCSD(T)'s, so their agreement doesn't bound the error. A typical value is also unsure by about 0.2 eV (11 to 27%), from the choice of bonds. In films with a metal, a harder search moved values by up to 0.4 eV (about half their size), and a large molecule's typical ones by far more."], "members": [{"member": "H₂", "note": "It's over 3 bonds.", "r²SCAN+rVV10": 1.62, "r²SCAN": 1.75, "rev-vdW-DF2": 1.68, "PBE0-D3(BJ)": 1.61}, {"member": "NH₃", "note": "It's over 3 bonds. M and X stay bonded at 1 of them.", "r²SCAN+rVV10": 2.08, "r²SCAN": 2.42, "rev-vdW-DF2": 2.34, "PBE0-D3(BJ)": 2.06}, {"member": "H₂O", "note": "It's over 3 bonds. M and X stay bonded at 3 of them. A doubt at one of them: The path's stretches weren't all joined by saddles' own descents, so it may have a further hump. The path's own end is only 0.16 eV under its top, so the way on to the products' lowest form may pass higher.", "r²SCAN+rVV10": 1.13, "r²SCAN": 1.42, "rev-vdW-DF2": 1.38, "PBE0-D3(BJ)": 1.31}, {"member": "CH₃OH", "note": "It's over 2 bonds. The potential found a path of this reaction's own at only 12 of 24 random bonds. Of the 3 typical bonds studied, the molecule falls apart from a start with the bond already open at 1. M and X stay bonded at 2 of them. A doubt at one of them: With the gas taken from the path's start, the film relaxes to a form 0.34 eV over its first, so energies over the bare film may be too high by as much, and the barrier off by as much. The path's stretches weren't all joined by saddles' own descents, so it may have a further hump. A doubt at one of them: With the gas taken from the path's start, the film relaxes to a form 2.81 eV over its first, so energies over the bare film may be too high by as much, and the barrier off by as much.", "r²SCAN+rVV10": 3.33, "r²SCAN": 3.9, "rev-vdW-DF2": 3.77, "PBE0-D3(BJ)": 3.54}, {"member": "HF", "note": "Of the 3 typical bonds studied, the molecule falls apart with no barrier once it's put there at 2 and falls apart from a start with the bond already open at 1."}, {"member": "H₂S", "note": "It's over 2 bonds. The potential found a path of this reaction's own at only 6 of 24 random bonds. Of the 3 typical bonds studied, the molecule falls apart from a start with the bond already open at 1. M and X stay bonded at 2 of them.", "r²SCAN+rVV10": 3.23, "r²SCAN": 3.69, "rev-vdW-DF2": 3.41, "PBE0-D3(BJ)": 3.14}, {"member": "HCl", "note": "Of the 3 typical bonds studied, the molecule falls apart with no barrier once it's put there at 1 and falls apart from a start with the bond already open at 2."}, {"member": "HBr", "note": "Of the 3 typical bonds studied, the molecule falls apart with no barrier once it's put there at 2 and falls apart from a start with the bond already open at 1."}], "agreement": {"margin": 0.1, "all methods": {"on_each_member's_sign": {"agree": 5, "disagree": 0}, "on_each_pair's_order": {"agree": 9, "disagree": 0, "too_close_to_tell": 1}}, "r²SCAN against r²SCAN+rVV10": {"on_each_member's_sign": {"agree": 5, "disagree": 0}, "on_each_pair's_order": {"agree": 9, "disagree": 0, "too_close_to_tell": 1}, "mean_difference": 0.358, "mean_absolute_difference_as_percent_of_the_mean_size": 15.7, "mean_absolute_difference_in_changes_between_members_as_percent_of_their_mean_size": 17.5}, "rev-vdW-DF2 against r²SCAN+rVV10": {"on_each_member's_sign": {"agree": 5, "disagree": 0}, "on_each_pair's_order": {"agree": 9, "disagree": 0, "too_close_to_tell": 1}, "mean_difference": 0.238, "mean_absolute_difference_as_percent_of_the_mean_size": 10.4, "mean_absolute_difference_in_changes_between_members_as_percent_of_their_mean_size": 14.0}, "PBE0-D3(BJ) against r²SCAN+rVV10": {"on_each_member's_sign": {"agree": 5, "disagree": 0}, "on_each_pair's_order": {"agree": 9, "disagree": 0, "too_close_to_tell": 1}, "mean_difference": 0.054, "mean_absolute_difference_as_percent_of_the_mean_size": 4.5, "mean_absolute_difference_in_changes_between_members_as_percent_of_their_mean_size": 13.3}}}, {"quantity": "a typical energy of reaction, in eV", "methods_and_checks": ["Plane-wave PAW DFT in VASP 6.6.1, at Γ, in periodic amorphous cells with no surface, which a learned potential quenched or annealed and DFT relaxed. The learned potential PET-MAD searched the bonds, and r²SCAN+rVV10 repeated a few. The other methods are single points at its structures. A molecule H–Y splits across a bond M–X, to give M–Y and X–H. It reacts, with no second one to help it, and energies have no zero-point term. A top is a path's highest saddle, and its barrier counts from the lowest minimum found before it, inside the film. A lowest value is among the few bonds that DFT repeated, and a typical one is a mean over about three near the potential's median. Energies over the free gas include the strain of making room in a cell of fixed volume, which a surface would spare, and which can outweigh the bonds' own energies in a dense film or for a large molecule. At a metal, Y usually ends among several cations, of which M is only one and needn't be the nearest, so a film's different bonds can give much the same products. In a silicate X may have no second Si, so that the reaction there cuts no bridge between two Si. These reactions missed our thin check against measurements: the lowest energies of reaction were about 1.1 eV (530%) too low, the measured ones lay between our lowest and typical ones, and one of three orders was wrong. In small molecules all four functionals put such tops about 0.2 eV (15%) under CCSD(T)'s, so their agreement doesn't bound the error. A typical value is also unsure by about 0.2 eV (11 to 27%), from the choice of bonds. In films with a metal, a harder search moved values by up to 0.4 eV (about half their size), and a large molecule's typical ones by far more."], "members": [{"member": "H₂", "note": "It's over 3 bonds.", "r²SCAN+rVV10": 1.18, "r²SCAN": 1.32, "rev-vdW-DF2": 1.22, "PBE0-D3(BJ)": 1.11}, {"member": "NH₃", "note": "It's over 3 bonds. M and X stay bonded at 1 of them.", "r²SCAN+rVV10": 1.48, "r²SCAN": 1.83, "rev-vdW-DF2": 1.76, "PBE0-D3(BJ)": 1.48}, {"member": "H₂O", "note": "It's over 3 bonds. M and X stay bonded at 3 of them. ", "r²SCAN+rVV10": 0.7, "r²SCAN": 0.99, "rev-vdW-DF2": 0.97, "PBE0-D3(BJ)": 0.88}, {"member": "CH₃OH", "note": "It's over 3 bonds. The potential found a path of this reaction's own at only 12 of 24 random bonds. M and X stay bonded at 2 of them. A doubt at one of them: With the gas taken from the path's start, the film relaxes to a form 0.34 eV over its first, so energies over the bare film may be too high by as much, and the barrier off by as much. A doubt at one of them: With the gas taken from the path's start, the film relaxes to a form 2.81 eV over its first, so energies over the bare film may be too high by as much, and the barrier off by as much.", "r²SCAN+rVV10": 2.12, "r²SCAN": 2.68, "rev-vdW-DF2": 2.7, "PBE0-D3(BJ)": 2.23}, {"member": "HF", "note": "It's over 3 bonds. M and X stay bonded at 2 of them.", "r²SCAN+rVV10": -0.19, "r²SCAN": 0.03, "rev-vdW-DF2": 0.16, "PBE0-D3(BJ)": 0.09}, {"member": "H₂S", "note": "It's over 3 bonds. The potential found a path of this reaction's own at only 6 of 24 random bonds. M and X stay bonded at 2 of them.", "r²SCAN+rVV10": 2.07, "r²SCAN": 2.54, "rev-vdW-DF2": 2.37, "PBE0-D3(BJ)": 1.88}, {"member": "HCl", "note": "It's over 3 bonds. M and X stay bonded at 1 of them.", "r²SCAN+rVV10": 0.82, "r²SCAN": 1.23, "rev-vdW-DF2": 1.15, "PBE0-D3(BJ)": 0.88}, {"member": "HBr", "note": "It's over 3 bonds. M and X stay bonded at 2 of them.", "r²SCAN+rVV10": 1.56, "r²SCAN": 2.03, "rev-vdW-DF2": 1.85, "PBE0-D3(BJ)": 1.46}], "agreement": {"margin": 0.1, "all methods": {"on_each_member's_sign": {"agree": 7, "disagree": 1}, "on_each_pair's_order": {"agree": 24, "disagree": 0, "too_close_to_tell": 4}}, "r²SCAN against r²SCAN+rVV10": {"on_each_member's_sign": {"agree": 7, "disagree": 0, "too_close_to_tell": 1}, "on_each_pair's_order": {"agree": 25, "disagree": 0, "too_close_to_tell": 3}, "mean_difference": 0.364, "mean_absolute_difference_as_percent_of_the_mean_size": 28.8, "mean_absolute_difference_in_changes_between_members_as_percent_of_their_mean_size": 18.8}, "rev-vdW-DF2 against r²SCAN+rVV10": {"on_each_member's_sign": {"agree": 7, "disagree": 1}, "on_each_pair's_order": {"agree": 25, "disagree": 0, "too_close_to_tell": 3}, "mean_difference": 0.305, "mean_absolute_difference_as_percent_of_the_mean_size": 24.1, "mean_absolute_difference_in_changes_between_members_as_percent_of_their_mean_size": 17.0}, "PBE0-D3(BJ) against r²SCAN+rVV10": {"on_each_member's_sign": {"agree": 7, "disagree": 0, "too_close_to_tell": 1}, "on_each_pair's_order": {"agree": 25, "disagree": 0, "too_close_to_tell": 3}, "mean_difference": 0.0338, "mean_absolute_difference_as_percent_of_the_mean_size": 9.8, "mean_absolute_difference_in_changes_between_members_as_percent_of_their_mean_size": 20.7}}}]}